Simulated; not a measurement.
{"formula": "Ag2MgGeS4", "space_group": "Pmn2_1", "property": "Bader charges", "method": {"name": "r²SCAN, with Bader's analysis of the density", "program": "our DFT code", "known_error": "In our tests on over 100 crystals, our DFT code's and VASP's mean charges of an element differed by 0.01 e in the median, and by about 0.3 e at most, in perchlorates, where our DFT code's match a calculation with all the electrons."}, "notes": ["A Bader charge is not an oxidation state: in a salt it's usually smaller, and in an alloy it also counts how the atoms share the space.", "Our own script averages the atoms' charges, and gives any maximum of the density on a bond between two like atoms of a non-metal or metalloid to those atoms.", "The remaining notes are on the crystal's structure and ground state.", "r²SCAN puts Cu's and Ag's filled d levels too high, so such a compound's gap is typically 0.6 to 1.1 eV too narrow, and can close."], "structure": {"cell": {"a": 7.688, "b": 7.071, "c": 6.581}, "sites": [["Ag", "4b", 0.2413, 0.174, 0], ["Mg", "2a", 0, 0.3541, 0.4787], ["Ge", "2a", 0, 0.6713, 0.9849], ["S", "2a", 0, 0.3826, 0.8527], ["S", "2a", 0, 0.6659, 0.3224], ["S", "4b", 0.2366, 0.8291, 0.8824]], "relaxed_in": "r²SCAN", "starting_structure": "a calculated one from the Alexandria database"}, "values": {"mean_charges_e": {"Ag": 0.44, "Mg": 1.68, "Ge": 1.45, "S": -1.0}, "mean_basin_volumes_Å3": {"Ag": 22.2, "Mg": 6.5, "Ge": 13.0, "S": 28.7}}, "ground_state": {"method": "r²SCAN", "program": "our DFT code", "energy_above_hull_meV_per_atom": 8, "magnetic_order": "none"}, "run_times": {"this_property": ["Our DFT code, r²SCAN single point with Bader charges (16 atoms, 120 k-points): 44 s on 4 vCPUs (AMD EPYC)."]}}